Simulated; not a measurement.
{"formula": "TaWB2", "space_group": "Amm2", "property": "electric field gradients and quadrupole couplings", "method": {"name": "r²SCAN", "program": "dft", "known_error": "In our tests on 74 crystals, 83 quadrupole couplings of various elements lay typically 10% from the measured ones, and within 25% four times in five, though small ones can be far off."}, "notes": ["The gradients are for atoms at rest. Vzz is the tensor's principal value of largest size. A coupling is the size of eQVzz/h, for the isotope's tabulated quadrupole moment Q (Stone, IAEA, INDC(NDS)-0833, 2021). A site's number counts its element's sites in the structure's order.", "Spin–orbit coupling is left out, which can move the gradients at and beside Ta and W. In our tests it moved some heavy elements' by next to nothing, and Bi's in Bi₂Se₃ by over half.", "We haven't compared a gradient at W with measurement, so the known error doesn't cover it."], "caution": "Some of these results are doubtful; see the notes after them.", "structure": {"cell": {"a": 3.122, "b": 3.227, "c": 8.542}, "sites": [["Ta", "2a", 0, 0, 0], ["W", "2b", 0.5, 0, 0.2904], ["B", "2a", 0, 0, 0.7074], ["B", "2b", 0.5, 0, 0.5863]], "relaxed_in": "r²SCAN", "starting_structure": "a calculated one, made by putting other elements into a structure from the Materials Project or the Crystallography Open Database and relaxing it with the learned potential PET-OMat"}, "values": {"sites": {"Ta": {"Vzz_1e21_V_per_m2": 3.14, "asymmetry": 0.04, "isotope": "181Ta", "quadrupole_coupling_size_MHz": 241, "highest_NQR_line_MHz": 51.6}, "W": {"Vzz_1e21_V_per_m2": -8.44, "asymmetry": 0.68}, "B1": {"Vzz_1e21_V_per_m2": 0.3, "asymmetry": 0.43, "Vzz_axis": "along a", "isotope": "11B", "quadrupole_coupling_size_MHz": 0.295, "highest_NQR_line_MHz": 0.152}, "B2": {"Vzz_1e21_V_per_m2": -0.35, "asymmetry": 0.71, "Vzz_axis": "along b", "isotope": "11B", "quadrupole_coupling_size_MHz": 0.339, "highest_NQR_line_MHz": 0.183}}}, "ground_state": {"method": "r²SCAN", "program": "dft", "energy_above_hull_meV_per_atom": 0, "magnetic_order": "none"}, "notes_on_the_results": {"notes": ["By Löwdin's projections, B1's p orbital along the axis of Vzz holds 0.83 electrons, and the two across it 0.92 each on average; B2's p orbital along the axis of Vzz holds 0.94 electrons, and the two across it 0.87 each on average. These counts move charge from anions to cations, so they compare only between sites with like neighbours, and to about 0.03 electron. In our tests an imbalance of under 0.2 electron followed the gradient poorly.", "At Ta and W, a coarser mesh of k-points may change the gradient by up to a quarter, or by 0.04 × 10²¹ V/m² where it is small."]}, "run_times": {"this_property": ["r²SCAN single point with electric field gradients, 2 runs (4 atoms): 11 s (9,438 k-points) and 30 s (23,322 k-points) on 16 vCPUs (AMD EPYC).", "r²SCAN single point (4 atoms, 5,040 k-points): 35 s on 4 vCPUs (AMD EPYC).", "Together these used 13 vCPU-minutes."]}}